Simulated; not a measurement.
{"formula": "BaNi2InSn", "space_group": "P4/nmm", "property": "orbital make-up of the electronic states", "method": {"name": "r²SCAN, with Löwdin's projections of the states", "program": "our DFT code", "known_error": "In our tests on 61 crystals, our DFT code and VASP agreed within 0.05 eV on a centre and 1 point on a share nine times in ten, but another choice of orbitals often changes a share by 10 to 60% of itself, and typically moves a centre by 0.1 eV, or by 0.3 for an early metal's d and 0.7 for a metal's p."}, "notes": ["Our DFT code projects the states on free atoms' orbitals, made orthogonal by Löwdin's method, and our own script averages over energy, so counts and shares are approximate.", "A shell's centre is the mean energy of the middle 80% of its filled states, over all its element's atoms, and its marks are the means around their 10% and 90% points. Its count includes its share of the bonds, so a formally empty shell has one too.", "Energies are from the Fermi level, and states are counted down to −12 eV, or −17 for Ba 5p, In 5s, In 5p, Sn 5s and Sn 5p. A shell may have gaps between its marks, so its centre is a mean and needn't be a level. Weight in a distant band can pull a mark far out, and the centre too.", "Densities of states are of both spins, and are converged to about 5%, except beside narrow peaks and in dips. Those at the Fermi level are averaged over about 0.1 eV, so beside a steep edge they take in its tail.", "The rest of the states lies in shells that aren't named, such as most elements' outer s, or in no orbital, as between the atoms. Most metals' empty p shells aren't projected on, so their neighbours' counts and shares take in part of that weight.", "The empty d shell of Ba is projected on for the shares, and not for the counts.", "The d shell of Ba is wide enough to take in part of the neighbours' states, so its weight at the Fermi level can be too high.", "These states are calculated without spin–orbit coupling, which would split Ba 5p, In 5p and Sn 5p."], "values": {"filled_shells": {"Ba 5p": {"electrons_per_atom": 5.9, "centre_eV": -13.31, "lower_mark_eV": -13.5, "upper_mark_eV": -12.3}, "Ni 3d": {"electrons_per_atom": 9.0, "centre_eV": -1.48, "lower_mark_eV": -2.4, "upper_mark_eV": -0.8}, "In 5s": {"electrons_per_atom": 1.3, "centre_eV": -5.45, "lower_mark_eV": -7.7, "upper_mark_eV": -2.0}, "In 5p": {"electrons_per_atom": 2.3, "centre_eV": -2.62, "lower_mark_eV": -7.4, "upper_mark_eV": -0.3}, "Sn 5s": {"electrons_per_atom": 1.6, "centre_eV": -7.55, "lower_mark_eV": -8.6, "upper_mark_eV": -4.3}, "Sn 5p": {"electrons_per_atom": 3.3, "centre_eV": -2.59, "lower_mark_eV": -4.9, "upper_mark_eV": -0.6}}, "states_at_the_fermi_level_per_eV_per_atom": 0.78, "mean_states_per_eV_per_atom_in_ranges_from_the_fermi_level": {"−1.5 to 0 eV": 1.78, "−0.3 to 0 eV": 0.76, "0 to 0.3 eV": 0.81, "0 to 1.5 eV": 0.52}, "shares_at_the_fermi_level_percent": {"Ni 3d": 36, "In 5p": 21, "Sn 5p": 17, "Ba 5d": 16, "Sn 5s": 1, "In 5s": 1, "the rest": 7}, "states_at_the_fermi_level_per_eV_per_atom_of_its_element": {"Ba 5d": 0.64, "Ni 3d": 0.69, "In 5s": 0.048, "In 5p": 0.83, "Sn 5s": 0.049, "Sn 5p": 0.67}}, "structure": {"origin_choice": 2, "cell": {"a": 4.579, "c": 10.621}, "sites": [["Ba", "2c", 0.25, 0.25, 0.2418], ["Ni", "2a", 0.75, 0.25, 0], ["Ni", "2c", 0.25, 0.25, 0.6332], ["In", "2b", 0.75, 0.25, 0.5], ["Sn", "2c", 0.25, 0.25, 0.8876]], "relaxed_in": "r²SCAN", "starting_structure": "a calculated one from the Open Quantum Materials Database"}, "ground_state": {"method": "r²SCAN", "program": "our DFT code", "energy_above_hull_meV_per_atom": 134, "magnetic_order": "none"}, "notes_on_the_results": {"notes": ["Within 1.5 eV of the Fermi level the density of states, per eV and atom and averaged over about 0.1 eV, is highest (5.34) at −1.30 eV. It stays above half of that from −1.53 to −1.18 eV, which reaches beyond those 1.5 eV. Within 1.5 eV of the Fermi level it is lowest (0.32) at the upper end of that range."]}, "run_times": {"this_property": ["Our DFT code, r²SCAN single point with density of states, 2 runs (10 atoms, 256 k-points, 1,372-point k-mesh for the density of states): 19 to 23 s each on 16 vCPUs (AMD EPYC).", "Of these, the runs added for the analysis of the shells (methods run: r²SCAN) used 5.1 vCPU-minutes.", "Of these, the runs added for the analysis of the Fermi level (methods run: r²SCAN) used 6.1 vCPU-minutes.", "A calculation may also rest on runs that weren't added for it."]}}